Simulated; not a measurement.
{"material": "amorphous SiO₂/largely crystalline HfO₂ with an oxide layer of 75% Te and 25% Zr", "family": "dipole layers between amorphous silica and largely crystalline hafnia", "design": {"dopant": "Te", "codopant": "Zr", "share": 25}, "added_cations_1e14_per_cm2": {"Te": 5.44, "Zr": 1.81}, "method": "Learned potentials made this structure. NEP89 quenched the two films, and PET-MAD relaxed them, and then, with every mass set to 25 u, melted the middle of the stack at 5000 K, held it at 3200 K for 4.5 ps, cooled it to 1400 K in 9 ps and then to 100 K, and relaxed it. r²SCAN at 500 eV (PAW, Γ point, dipole correction) then relaxed it for up to 12 steps, towards 0.12 eV/Å. Atoms tagged 0 stayed where the potentials put them, and those tagged 2 moved as one body. The undoped stacks' and crystalline oxides' values were calculated beforehand in the DFT code, with the same PAW files. A threshold shift is the vacuum step of a blank, which is the same stack with a layer of HfO₂, less this stack's.", "check_against_measurements": "This method missed its check: for six elements, differences between mean shifts were 0.32 V off, where 0.25 was allowed and predicting no change gives 0.44. That supports a large change's direction, and not its size. The other quantities are unchecked. No measured shift was compared for Te. No measured shift was compared for Zr.", "limits": "There is no silicon channel, gate metal or fixed charge, and the layer was put at the interface by hand. The potentials have no explicit long-range electrostatics. PET-MAD's energies favour large dipoles more than r²SCAN's do, so it probably exaggerates differences between layers. The slab's free faces can set its gap. The melt's height is fixed by an assumed volume for each oxide, which the added thickness mostly repeats.", "note": "This is one small glass. Its step scatters from glass to glass by 0.6 to 1.2 V, depending on the layer, so only the mean of many is a prediction. A state's shares are as the DFT code divides it among the atoms, and another division would give other shares.", "zero_of_the_shifts": "The blank only adds HfO₂ to HfO₂, which should shift nothing, yet its vacuum step lies 0.26 ± 0.05 V from that of the stack with no layer, for an unknown cause. So the zero of these shifts is unsure by about that much, and those from the blank were mostly more negative than the measured ones.", "threshold_shift_of_all_cells_V": {"mean": -0.697, "standard_error": 0.067, "cells": 126, "mean_from_the_stack_with_no_layer": -0.439}, "r2SCAN": {"vacuum_step_hafnia_less_silica_eV": 0.481, "slab_gap_eV": 1.568, "highest_filled_state_shares": {"O": 0.95, "Si": 0.0, "Hf": 0.05, "Te": 0.0, "Zr": 0.0}, "lowest_empty_state_shares": {"O": 0.42, "Si": 0.05, "Hf": 0.0, "Te": 0.54, "Zr": 0.0}, "threshold_shift_V": -1.82, "largest_force_left_eV_per_angstrom": 0.303, "dopants": {"Te": {"effective_coordination_number": 3.36, "oxygen_bond_angstrom": 1.927, "share_of_its_oxygens_on_Si": 0.47, "share_of_its_oxygens_on_Hf": 0.37}, "Zr": {"effective_coordination_number": 5.8, "oxygen_bond_angstrom": 2.131, "share_of_its_oxygens_on_Si": 0.27, "share_of_its_oxygens_on_Hf": 0.64}}, "Si_O_Si_bridges": 40, "oxygens_on_one_Si": 16, "O_O_bonds": 0}, "structure_from_the_learned_potentials": {"cell_angstrom": [10.5, 10.5, 30.0], "elements": "O Si O O O O Si O O O Si O O O Si O O Si O Si O Si O O O Si O Si Si O Si Si O O O O Si O O O O O Si O O O O O Si Si Si Si O O O O O O O O Si O O Si Si Si O O Si O Si O Hf O O O Hf Hf Hf O O O Hf Hf O O O Hf Hf O O Hf O O O O Hf O O Hf Hf Hf O O O O O O Hf O Hf O O O O O Hf O Hf Hf O Hf O Hf O O O O O O Hf O Hf O O O O O Hf Hf O O O O O O Te O Zr Te O O O Te O Te Zr O O O O O O Te Te O O O", "tags": "101011110110010110111010100010111101110000100001001010100100000101101100222222211122122112121111122112221122211121212121212121212211221212111211111111111111111111111111", "positions_angstrom": [[2.095, 7.317, 18.849], [9.276, 6.598, 8.859], [1.216, 10.048, 9.986], [2.996, 5.014, 5.142], [7.416, 1.596, 11.36], [0.1, 9.892, 12.345], [7.547, 6.862, 16.673], [9.088, 10.424, 10.211], [1.563, 6.036, 6.873], [8.829, 6.37, 10.391], [0.033, 0.169, 10.926], [9.256, 2.443, 7.427], [2.486, 1.594, 8.867], [6.373, 10.277, 12.825], [8.118, 1.306, 7.316], [6.979, 2.282, 13.927], [5.288, 5.47, 9.961], [5.619, 5.34, 8.413], [3.292, 0.467, 11.329], [2.652, 0.284, 9.831], [7.917, 6.686, 15.046], [3.418, 9.474, 7.396], [9.427, 3.886, 10.801], [8.483, 7.932, 8.341], [1.726, 6.146, 13.12], [4.455, 5.193, 5.845], [5.246, 6.572, 5.483], [1.819, 4.564, 6.21], [6.436, 1.494, 12.648], [4.248, 5.209, 7.503], [3.604, 1.375, 12.728], [0.401, 3.32, 10.334], [6.318, 7.438, 11.589], [6.08, 6.368, 17.171], [0.328, 7.123, 8.806], [1.5, 4.187, 11.184], [6.399, 3.227, 15.17], [0.453, 5.032, 18.12], [0.644, 3.569, 8.714], [4.739, 2.2, 7.559], [10.146, 8.079, 6.431], [4.772, 8.794, 6.82], [8.681, 5.152, 11.452], [6.522, 4.073, 7.894], [7.016, 1.912, 6.282], [3.622, 9.763, 8.999], [6.17, 6.789, 7.941], [6.483, 9.831, 10.173], [5.922, 2.996, 6.803], [5.887, 7.631, 6.568], [7.615, 0.562, 10.131], [8.675, 8.676, 6.915], [4.038, 0.548, 14.027], [8.685, 10.321, 6.964], [0.34, 1.779, 10.857], [0.257, 4.085, 6.106], [2.465, 3.141, 6.731], [7.105, 4.894, 11.693], [2.119, 8.528, 7.249], [7.323, 1.287, 8.73], [10.026, 3.853, 7.56], [3.101, 0.407, 6.663], [5.366, 3.873, 5.543], [5.837, 5.843, 11.418], [0.922, 7.451, 7.312], [9.331, 6.198, 14.417], [9.266, 5.592, 12.882], [9.201, 5.213, 7.96], [4.441, 5.3, 13.977], [5.744, 4.57, 14.514], [3.167, 1.871, 7.411], [7.318, 8.254, 6.078], [9.628, 2.427, 23.328], [8.273, 9.431, 24.789], [3.022, 5.927, 24.799], [8.272, 5.927, 24.79], [9.64, 5.926, 23.322], [6.971, 4.174, 24.428], [9.64, 9.428, 23.32], [3.87, 9.08, 15.997], [9.957, 7.724, 19.246], [4.051, 6.081, 21.073], [1.726, 7.677, 24.429], [6.977, 7.678, 24.42], [9.16, 5.699, 21.179], [8.214, 0.691, 22.838], [5.823, 2.429, 24.857], [5.313, 6.107, 19.028], [3.055, 7.958, 20.541], [2.964, 4.17, 22.848], [3.139, 4.39, 14.281], [1.718, 0.679, 24.436], [7.611, 3.673, 16.087], [7.058, 7.38, 19.671], [4.661, 8.039, 19.134], [8.962, 3.661, 19.021], [1.914, 0.364, 20.892], [0.57, 2.427, 24.858], [5.493, 4.175, 23.044], [8.636, 0.098, 16.685], [3.315, 4.095, 20.631], [4.388, 5.928, 23.326], [0.244, 4.175, 23.045], [5.832, 5.932, 24.848], [4.426, 2.433, 21.317], [8.676, 5.99, 17.42], [2.977, 7.679, 22.844], [5.492, 0.681, 23.044], [4.376, 2.429, 23.335], [6.272, 4.789, 20.118], [8.571, 0.685, 20.473], [4.115, 2.495, 18.932], [5.834, 9.426, 24.85], [4.32, 6.811, 14.61], [5.503, 7.679, 23.032], [6.81, 0.234, 15.808], [6.971, 0.68, 24.427], [2.924, 1.314, 16.665], [4.388, 9.429, 23.328], [5.189, 1.017, 20.097], [3.014, 2.43, 24.817], [8.676, 7.563, 20.71], [8.215, 4.168, 22.84], [7.878, 3.934, 20.719], [0.581, 5.931, 24.852], [1.904, 2.454, 20.813], [3.022, 9.43, 24.8], [9.243, 9.452, 21.248], [0.244, 0.682, 23.045], [2.963, 0.691, 22.849], [6.418, 9.092, 18.672], [9.486, 2.524, 21.24], [1.719, 4.174, 24.435], [8.264, 2.429, 24.807], [5.252, 0.178, 18.131], [0.255, 7.678, 23.035], [0.068, 0.912, 19.608], [8.228, 7.68, 22.835], [4.83, 0.453, 16.019], [0.439, 3.449, 19.857], [1.453, 8.988, 21.105], [0.58, 9.425, 24.851], [2.243, 8.687, 13.631], [10.16, 7.647, 14.127], [2.36, 2.359, 12.895], [10.101, 5.107, 15.304], [0.484, 6.925, 17.93], [3.986, 9.842, 21.073], [1.083, 0.694, 17.784], [3.282, 3.145, 17.371], [5.218, 2.478, 15.982], [8.149, 0.034, 18.551], [2.459, 0.032, 19.032], [2.819, 7.774, 15.284], [4.605, 5.554, 12.388], [1.521, 4.147, 13.183], [9.339, 4.003, 17.005], [4.999, 2.104, 12.223], [9.635, 1.86, 16.816], [6.982, 2.071, 20.425], [1.519, 4.905, 20.514], [6.635, 10.057, 20.418], [3.732, 4.916, 18.69], [0.785, 7.905, 12.595], [5.438, 9.156, 11.588], [1.458, 2.808, 18.119], [0.017, 9.82, 16.777], [7.638, 8.464, 17.043]]}, "structure_after_r2SCAN": {"cell_angstrom": [10.5, 10.5, 30.0], "elements": "O Si O O O O Si O O O Si O O O Si O O Si O Si O Si O O O Si O Si Si O Si Si O O O O Si O O O O O Si O O O O O Si Si Si Si O O O O O O O O Si O O Si Si Si O O Si O Si O Hf O O O Hf Hf Hf O O O Hf Hf O O O Hf Hf O O Hf O O O O Hf O O Hf Hf Hf O O O O O O Hf O Hf O O O O O Hf O Hf Hf O Hf O Hf O O O O O O Hf O Hf O O O O O Hf Hf O O O O O O Te O Zr Te O O O Te O Te Zr O O O O O O Te Te O O O", "tags": "101011110110010110111010100010111101110000100001001010100100000101101100222222211122122112121111122112221122211121212121212121212211221212111211111111111111111111111111", "positions_angstrom": [[1.798, 7.532, 18.446], [9.276, 6.598, 8.859], [1.164, 10.03, 9.887], [2.996, 5.014, 5.142], [7.416, 1.535, 11.35], [0.082, 9.846, 12.284], [7.361, 6.736, 16.468], [9.06, 10.365, 10.154], [1.563, 6.036, 6.873], [8.81, 6.342, 10.371], [0.0, 0.123, 10.876], [9.256, 2.443, 7.427], [2.486, 1.594, 8.867], [6.351, 10.221, 12.788], [8.118, 1.306, 7.316], [6.925, 2.254, 13.864], [5.268, 5.483, 9.944], [5.619, 5.34, 8.413], [3.213, 0.407, 11.29], [2.606, 0.261, 9.802], [7.795, 6.547, 14.848], [3.418, 9.474, 7.396], [9.313, 3.816, 10.678], [8.483, 7.932, 8.341], [1.664, 6.084, 13.089], [4.455, 5.193, 5.845], [5.246, 6.572, 5.483], [1.819, 4.564, 6.21], [6.397, 1.438, 12.613], [4.248, 5.209, 7.503], [3.546, 1.364, 12.634], [0.33, 3.291, 10.322], [6.314, 7.436, 11.58], [5.882, 6.243, 16.932], [0.328, 7.123, 8.806], [1.358, 4.206, 11.188], [6.331, 3.208, 15.103], [0.187, 5.196, 18.138], [0.644, 3.569, 8.714], [4.739, 2.2, 7.559], [10.146, 8.079, 6.431], [4.772, 8.794, 6.82], [8.633, 5.086, 11.396], [6.522, 4.073, 7.894], [7.016, 1.912, 6.282], [3.622, 9.763, 8.999], [6.17, 6.789, 7.941], [6.454, 9.802, 10.143], [5.922, 2.996, 6.803], [5.887, 7.631, 6.568], [7.593, 0.517, 10.118], [8.675, 8.676, 6.915], [3.924, 0.512, 13.914], [8.685, 10.321, 6.964], [0.285, 1.74, 10.809], [0.257, 4.085, 6.106], [2.465, 3.141, 6.731], [7.058, 4.881, 11.657], [2.119, 8.528, 7.249], [7.323, 1.287, 8.73], [10.026, 3.853, 7.56], [3.101, 0.407, 6.663], [5.366, 3.873, 5.543], [5.804, 5.851, 11.412], [0.922, 7.451, 7.312], [9.263, 6.095, 14.338], [9.289, 5.452, 12.808], [9.201, 5.213, 7.96], [4.397, 5.28, 13.924], [5.729, 4.553, 14.38], [3.167, 1.871, 7.411], [7.318, 8.254, 6.078], [9.283, 2.295, 23.038], [7.928, 9.299, 24.499], [2.677, 5.795, 24.508], [7.928, 5.794, 24.5], [9.296, 5.794, 23.031], [6.626, 4.042, 24.138], [9.296, 9.296, 23.03], [3.816, 9.061, 15.874], [9.672, 7.785, 18.996], [3.89, 5.987, 20.806], [1.381, 7.545, 24.138], [6.633, 7.546, 24.13], [9.045, 5.506, 20.851], [7.869, 0.559, 22.548], [5.478, 2.297, 24.566], [5.039, 6.018, 18.773], [2.718, 7.842, 20.306], [2.62, 4.037, 22.557], [3.11, 4.334, 14.172], [1.373, 0.547, 24.146], [7.569, 3.608, 15.996], [6.799, 7.258, 19.411], [4.379, 7.934, 18.845], [8.676, 3.652, 18.842], [1.374, 0.44, 20.706], [0.226, 2.295, 24.568], [5.148, 4.043, 22.754], [8.434, -0.052, 16.492], [3.058, 4.035, 20.355], [4.044, 5.795, 23.036], [-0.1, 4.043, 22.755], [5.488, 5.8, 24.558], [3.983, 2.266, 21.025], [8.511, 5.921, 17.234], [2.632, 7.547, 22.554], [5.147, 0.549, 22.754], [4.031, 2.296, 23.045], [5.885, 4.591, 19.812], [8.195, 0.545, 20.241], [3.761, 2.598, 18.676], [5.489, 9.294, 24.56], [4.224, 6.767, 14.587], [5.158, 7.547, 22.742], [6.587, 0.198, 15.686], [6.626, 0.548, 24.137], [2.619, 1.337, 16.494], [4.043, 9.297, 23.038], [4.639, 0.744, 19.864], [2.669, 2.298, 24.526], [8.415, 7.41, 20.439], [7.87, 4.036, 22.549], [7.428, 3.661, 20.455], [0.236, 5.799, 24.562], [1.402, 2.702, 20.494], [2.677, 9.298, 24.51], [8.883, 9.302, 20.978], [-0.1, 0.55, 22.755], [2.618, 0.559, 22.559], [6.132, 8.98, 18.41], [9.109, 2.387, 20.967], [1.375, 4.042, 24.144], [7.92, 2.297, 24.517], [4.934, 0.086, 17.923], [-0.09, 7.546, 22.745], [-0.247, 0.629, 19.425], [7.883, 7.547, 22.544], [4.635, 0.531, 15.918], [0.038, 4.063, 19.982], [1.205, 9.008, 20.838], [0.236, 9.292, 24.561], [2.152, 8.597, 13.648], [10.052, 7.57, 14.029], [2.337, 2.393, 12.719], [10.082, 5.054, 15.238], [0.166, 7.036, 17.647], [3.798, 9.554, 20.878], [0.804, 0.765, 17.633], [2.85, 3.229, 17.175], [5.076, 2.514, 15.841], [7.846, -0.082, 18.309], [2.361, 0.393, 19.037], [2.76, 7.721, 15.316], [4.542, 5.6, 12.339], [1.457, 4.112, 13.171], [9.312, 3.885, 16.952], [4.972, 2.019, 12.113], [9.465, 1.697, 16.674], [6.575, 1.899, 20.146], [1.433, 5.315, 20.433], [6.284, 9.93, 20.139], [3.352, 4.975, 18.381], [0.749, 7.839, 12.58], [5.418, 9.129, 11.566], [0.978, 2.949, 17.822], [-0.124, 9.749, 16.683], [7.429, 8.346, 16.791]]}, "run_times": ["melt and quench of 2 cells with the learned potential PET-MAD, 64 runs (168 atoms): 2,189 to 7,628 s each on 4 vCPUs (AMD EPYC, Intel Xeon).", "r²SCAN relaxation, 128 runs (168 atoms): 124 to 956 s each on 16 vCPUs (AMD EPYC, Intel Xeon).", "HSE06 single point, 3 runs (168 atoms): 392 to 545 s each on 16 vCPUs (AMD EPYC)."]}